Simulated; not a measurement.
{"material": "NbIr on diamond(001)", "family": "contacts to diamond", "design": {"semiconductor": "diamond", "face": "(001)", "contact": "NbIr", "termination": null}, "name": "NbIr on diamond(001)", "semiconductor": "diamond", "semiconductor_face": "(001)", "contact": "NbIr", "contact_structure": "relaxed from COD 2310164", "contact_space_group": "P4/mmm", "spin": "none, so any magnetic order is left out", "terminating_element": null, "segregated_element": null, "method": "Periodic cells of alternating semiconductor and contact, each with two interfaces and its own orientation of the contact, which takes the strain. The learned potential PET-MAD chose each cell's endings and arrangement. Our DFT code then relaxed all but the semiconductor's middle in r²SCAN (PAW, 480 eV). A barrier joins r²SCAN's Fermi level to the bulk's HSE06 band edges through the electrostatic potential in that middle, with spin–orbit coupling in the valence edge. It and the interface energy are means of the cell's two interfaces. The interface energy is against the bulk semiconductor and the strained contact, whose strain energy is the learned potential's, at the chemical potentials given, which are in the middle of any range that is left free, and against the pure element for any added atoms. That with no reservoir has each cell at the potentials that favour it least, of those that the two crystals allow. A relaxation has settled once its forces are under 0.12 eV/Å and the next step promises under 0.03 eV, or once they are under 0.35 eV/Å and two steps have gained under 0.03 eV.", "check_against_measurements": {"summary": "This method failed its comparison with measurements on such contacts. Against published hole barriers of 38 contacts on bare or terminated diamond, it was 0.62 eV off (root mean square), and 0.31 eV too high on average. The difference between two contacts or terminations was 0.66 eV off, which ties with the 0.67 eV of predicting none. Compounds and interface energies are unchecked. That comparison came before terminated faces were made to keep their order, and a rerun of most of those cases was no better. The calculated gap is 5.30 eV, against a measured 5.47 (as quoted by Baumann and Nemanich, Journal of Applied Physics 83, 2072, 1998). So these values are this method's, and aren't known to be a real contact's.", "properties": {}}, "notes": ["every interface is clean and at 0 K; the search lets the outer 3 to 4 Å of each crystal mix, which for a reactive metal can take up most or all of the contact, as that may be only 11 Å thick", "the search is short and can miss the lowest arrangement, and the barriers have no image lowering or band bending", "the k-mesh is shifted to leave out the zone's centre, so states at a band's very edge aren't sampled; a negative barrier means that the Fermi level lies in the band, and its size is rough", "VASP supplied the band edges' small steps from the k-mesh to the true extrema, and the spin–orbit shift"], "electron_barrier_eV": 4.04, "hole_barrier_eV": 1.26, "hse06_band_gap_eV": 5.3, "interface_energy_J_per_m2": 4.06, "interface_energy_with_no_reservoir_J_per_m2": 4.36, "values_are": "means over the cells", "cells_without_a_result": 0, "barrier_standard_error_eV": 0.14, "barrier_standard_error_is": "from these cells' scatter", "chemical_potentials_against_the_elements_eV": {"C": 0.0, "Nb": -0.59, "Ir": -0.59}, "cells": [{"contact_face": "(110)", "contact_strains_percent": [2.8, -1.6], "area_angstrom2": 31.7, "formula": "C108Ir14Nb14", "electron_barrier_eV": 4.18, "hole_barrier_eV": 1.12, "interface_energy_J_per_m2": 4.11, "k_mesh": [6, 6, 1], "largest_force_eV_per_angstrom": 0.225, "relaxation_settled": true, "thickest_mixed_layer_angstrom": 0.0, "contact_atoms": 28, "contact_atoms_over_3.6_angstrom_from_the_semiconductors": 20, "structure_from_the_learned_potential": {"lattice_angstrom": [[2.518, 5.035, 0.0], [-5.035, 2.518, 0.0], [1.258, -0.001, 33.895]], "species": ["Ir", "Ir", "Nb", "Nb", "Ir", "Ir", "Nb", "Nb", "C", "C", "C", "C", "C", "C", "C", "C", "C", "C", "C", "C", "C", "C", "C", "C", "C", "C", "C", "C", "C", "C", "C", "C", "C", "C", "C", "C", "C", "C", "C", "C", "C", "C", "C", "C", "C", "C", "C", "C", "C", "C", "C", "C", "C", "C", "C", "C", "C", "C", "C", "C", "C", "C", "C", "C", "C", "C", "C", "C", "C", "C", "C", "C", "C", "C", "C", "C", "C", "C", "C", "C", "C", "C", "C", "C", "C", "C", "C", "C", "C", "C", "C", "C", "C", "C", "C", "C", "C", "C", "C", "C", "C", "C", "C", "C", "C", "C", "C", "C", "C", "C", "C", "C", "C", "C", "C", "C", "Nb", "Nb", "Ir", "Ir", "Nb", "Nb", "Ir", "Ir", "Ir", "Ir", "Nb", "Nb", "Ir", "Ir", "Nb", "Nb", "Ir", "Ir", "Nb", "Nb"], "cartesian_positions_angstrom": [[-1.812, 4.49, -12.396], [-0.712, 0.553, -12.396], [0.606, 2.995, -12.414], [-3.134, 2.049, -12.409], [-1.258, 2.521, -10.614], [-2.521, 6.299, -10.571], [0.003, 5.034, -10.2], [-3.776, 3.78, -9.781], [-1.029, 1.31, -8.888], [-1.488, 3.723, -8.891], [-1.33, 6.292, -8.876], [1.32, 3.783, -8.877], [-1.286, 5.003, -8.053], [1.275, 5.069, -8.049], [1.241, 2.577, -8.009], [-1.266, 2.516, -8.0], [-3.773, 2.465, -8.009], [-0.007, 5.036, -7.129], [-2.532, 2.494, -7.119], [-0.002, 2.546, -7.116], [-2.553, 5.03, -7.122], [-2.494, 7.555, -7.119], [0.007, 1.264, -6.236], [-0.012, 6.284, -6.231], [-2.529, 3.77, -6.238], [-0.005, 3.79, -6.226], [-2.524, 6.29, -6.228], [-1.259, 1.257, -5.345], [-1.273, 3.78, -5.342], [-1.27, 6.293, -5.335], [-3.776, 3.78, -5.336], [1.252, 3.78, -5.335], [-1.259, 2.519, -4.458], [-3.778, 2.516, -4.448], [1.259, 2.521, -4.449], [1.263, 5.042, -4.45], [-1.26, 5.034, -4.448], [0.0, 5.036, -3.561], [-2.518, 2.518, -3.561], [-2.518, 5.036, -3.561], [0.0, 0.0, -3.561], [0.0, 2.518, -3.561], [0.0, 6.294, -2.67], [-2.518, 3.777, -2.67], [-2.518, 6.294, -2.67], [0.0, 1.259, -2.67], [0.0, 3.777, -2.67], [1.259, 3.777, -1.78], [-1.259, 1.259, -1.78], [-1.259, 3.777, -1.78], [-1.259, 6.294, -1.78], [-3.777, 3.777, -1.78], [1.259, 5.036, -0.89], [-1.259, 2.518, -0.89], [-1.259, 5.036, -0.89], [-3.777, 2.518, -0.89], [1.259, 2.518, -0.89], [-2.518, 5.036, 0.0], [0.0, 0.0, 0.0], [0.0, 2.518, 0.0], [0.0, 5.036, 0.0], [-2.518, 2.518, 0.0], [-2.518, 6.294, 0.89], [0.0, 1.259, 0.89], [0.0, 3.777, 0.89], [-2.518, 1.259, 0.89], [-2.518, 3.777, 0.89], [-1.259, 3.777, 1.78], [-1.259, 6.294, 1.78], [-3.777, 3.777, 1.78], [1.259, 3.777, 1.78], [-1.259, 1.259, 1.78], [-1.259, 5.036, 2.67], [-3.777, 2.518, 2.67], [1.259, 2.518, 2.67], [1.259, 5.036, 2.67], [-1.259, 2.518, 2.67], [0.0, 2.518, 3.561], [0.0, 5.036, 3.561], [-2.518, 2.518, 3.561], [-2.518, 5.036, 3.561], [0.0, 0.0, 3.561], [-0.006, 1.256, 4.448], [0.003, 6.294, 4.451], [-0.005, 3.776, 4.447], [-2.518, 3.779, 4.451], [-2.52, 6.293, 4.452], [-1.26, 1.261, 5.344], [-1.261, 3.778, 5.338], [-3.78, 3.777, 5.331], [1.254, 3.77, 5.336], [-1.26, 6.297, 5.337], [-1.269, 2.522, 6.225], [1.252, 2.509, 6.224], [1.255, 5.032, 6.223], [-1.256, 5.039, 6.227], [-3.786, 2.524, 6.225], [-2.524, 5.03, 7.109], [-0.009, 2.515, 7.11], [-2.525, 2.53, 7.114], [2.505, 5.03, 7.117], [0.006, 5.044, 7.12], [-2.528, 6.271, 8.0], [0.02, 3.78, 8.006], [-2.513, 1.286, 8.003], [-0.03, 1.254, 8.009], [-2.519, 3.784, 8.02], [-1.263, 6.295, 8.884], [1.264, 3.721, 8.892], [-1.274, 1.311, 8.896], [-1.237, 3.81, 8.946], [-3.804, 3.741, 8.944], [1.19, 2.515, 9.763], [-1.195, 2.52, 9.763], [-4.009, 2.464, 9.779], [-1.032, 5.09, 9.779], [1.255, 5.029, 10.665], [-2.519, 3.776, 11.084], [-0.009, 2.516, 11.46], [-1.265, 6.295, 11.505], [-3.135, 5.819, 13.301], [-1.914, 1.733, 13.3], [-0.715, 4.328, 13.284], [-4.337, 3.228, 13.282], [-0.007, 2.519, 15.354], [-1.268, 6.294, 15.351], [1.254, 5.038, 15.403], [-2.527, 3.777, 15.352], [-4.414, 3.148, 17.394], [-0.636, 4.408, 17.392], [-3.154, 5.668, 17.392], [-1.893, 1.891, 17.392], [-1.266, 6.297, 19.431], [-0.006, 2.518, 19.435], [-2.521, 3.779, 19.382], [1.25, 5.041, 19.434]]}, "structure_relaxed_in_r2scan": {"lattice_angstrom": [[2.518, 5.035, 0.0], [-5.035, 2.518, 0.0], [1.252, -0.006, 33.921]], "species": ["Ir", "Ir", "Nb", "Nb", "Ir", "Ir", "Nb", "Nb", "C", "C", "C", "C", "C", "C", "C", "C", "C", "C", "C", "C", "C", "C", "C", "C", "C", "C", "C", "C", "C", "C", "C", "C", "C", "C", "C", "C", "C", "C", "C", "C", "C", "C", "C", "C", "C", "C", "C", "C", "C", "C", "C", "C", "C", "C", "C", "C", "C", "C", "C", "C", "C", "C", "C", "C", "C", "C", "C", "C", "C", "C", "C", "C", "C", "C", "C", "C", "C", "C", "C", "C", "C", "C", "C", "C", "C", "C", "C", "C", "C", "C", "C", "C", "C", "C", "C", "C", "C", "C", "C", "C", "C", "C", "C", "C", "C", "C", "C", "C", "C", "C", "C", "C", "C", "C", "C", "C", "Nb", "Nb", "Ir", "Ir", "Nb", "Nb", "Ir", "Ir", "Ir", "Ir", "Nb", "Nb", "Ir", "Ir", "Nb", "Nb", "Ir", "Ir", "Nb", "Nb"], "cartesian_positions_angstrom": [[-1.822, 4.489, -12.442], [-0.681, 0.551, -12.442], [0.61, 2.985, -12.416], [-3.114, 2.054, -12.414], [-1.252, 2.52, -10.63], [-2.509, 6.296, -10.546], [0.011, 5.036, -10.205], [-3.77, 3.779, -9.813], [-1.064, 1.324, -8.884], [-1.442, 3.714, -8.887], [-1.275, 6.287, -8.879], [1.288, 3.786, -8.881], [-1.268, 5.007, -8.048], [1.274, 5.064, -8.048], [1.251, 2.591, -8.014], [-1.259, 2.52, -7.977], [-3.762, 2.449, -8.014], [0.004, 5.036, -7.126], [-2.525, 2.494, -7.11], [0.01, 2.547, -7.112], [-2.537, 5.034, -7.132], [-2.494, 7.556, -7.134], [0.013, 1.266, -6.241], [-0.005, 6.285, -6.226], [-2.519, 3.772, -6.242], [0.004, 3.789, -6.223], [-2.518, 6.295, -6.233], [-1.254, 1.257, -5.348], [-1.26, 3.779, -5.346], [-1.258, 6.29, -5.336], [-3.769, 3.779, -5.343], [1.259, 3.784, -5.338], [-1.259, 2.52, -4.456], [-3.776, 2.518, -4.453], [1.258, 2.522, -4.453], [1.261, 5.04, -4.45], [-1.261, 5.03, -4.451], [0.0, 5.036, -3.561], [-2.518, 2.518, -3.561], [-2.518, 5.036, -3.561], [0.0, 0.0, -3.561], [0.0, 2.518, -3.561], [0.0, 6.294, -2.67], [-2.518, 3.777, -2.67], [-2.518, 6.294, -2.67], [0.0, 1.259, -2.67], [0.0, 3.777, -2.67], [1.259, 3.777, -1.78], [-1.259, 1.259, -1.78], [-1.259, 3.777, -1.78], [-1.259, 6.294, -1.78], [-3.777, 3.777, -1.78], [1.259, 5.036, -0.89], [-1.259, 2.518, -0.89], [-1.259, 5.036, -0.89], [-3.777, 2.518, -0.89], [1.259, 2.518, -0.89], [-2.518, 5.036, 0.0], [0.0, 0.0, 0.0], [0.0, 2.518, 0.0], [0.0, 5.036, 0.0], [-2.518, 2.518, 0.0], [-2.518, 6.294, 0.89], [0.0, 1.259, 0.89], [0.0, 3.777, 0.89], [-2.518, 1.259, 0.89], [-2.518, 3.777, 0.89], [-1.259, 3.777, 1.78], [-1.259, 6.294, 1.78], [-3.777, 3.777, 1.78], [1.259, 3.777, 1.78], [-1.259, 1.259, 1.78], [-1.259, 5.036, 2.67], [-3.777, 2.518, 2.67], [1.259, 2.518, 2.67], [1.259, 5.036, 2.67], [-1.259, 2.518, 2.67], [0.0, 2.518, 3.561], [0.0, 5.036, 3.561], [-2.518, 2.518, 3.561], [-2.518, 5.036, 3.561], [0.0, 0.0, 3.561], [0.002, 1.26, 4.447], [0.007, 6.295, 4.449], [0.0, 3.776, 4.447], [-2.517, 3.777, 4.444], [-2.513, 6.294, 4.449], [-1.254, 1.257, 5.342], [-1.258, 3.778, 5.334], [-3.777, 3.774, 5.336], [1.26, 3.773, 5.336], [-1.254, 6.29, 5.341], [-1.257, 2.523, 6.223], [1.266, 2.513, 6.226], [1.265, 5.032, 6.229], [-1.254, 5.029, 6.233], [-3.778, 2.519, 6.227], [-2.517, 5.02, 7.115], [0.003, 2.514, 7.117], [-2.514, 2.523, 7.108], [2.515, 5.029, 7.126], [0.012, 5.037, 7.125], [-2.522, 6.268, 7.995], [0.027, 3.776, 8.017], [-2.509, 1.281, 7.996], [-0.02, 1.254, 8.018], [-2.515, 3.769, 8.012], [-1.257, 6.29, 8.864], [1.275, 3.701, 8.899], [-1.269, 1.324, 8.899], [-1.242, 3.802, 8.933], [-3.787, 3.742, 8.934], [1.242, 2.505, 9.766], [-1.232, 2.521, 9.764], [-3.96, 2.45, 9.773], [-1.063, 5.095, 9.772], [1.26, 5.033, 10.699], [-2.512, 3.772, 11.091], [0.004, 2.511, 11.431], [-1.258, 6.29, 11.515], [-3.118, 5.823, 13.3], [-1.914, 1.722, 13.301], [-0.686, 4.321, 13.327], [-4.348, 3.224, 13.326], [0.0, 2.514, 15.38], [-1.258, 6.289, 15.365], [1.261, 5.032, 15.417], [-2.519, 3.772, 15.386], [-4.406, 3.142, 17.403], [-0.628, 4.402, 17.402], [-3.147, 5.66, 17.402], [-1.887, 1.884, 17.402], [-1.258, 6.29, 19.425], [0.001, 2.513, 19.441], [-2.516, 3.773, 19.388], [1.258, 5.031, 19.42]]}}, {"contact_face": "(001)", "contact_strains_percent": [-1.6, -1.6], "area_angstrom2": 31.7, "formula": "C86Ir12Nb16", "electron_barrier_eV": 3.9, "hole_barrier_eV": 1.4, "interface_energy_J_per_m2": 4.0, "k_mesh": [6, 6, 1], "largest_force_eV_per_angstrom": 0.34, "relaxation_settled": true, "thickest_mixed_layer_angstrom": 0.0, "contact_atoms": 28, "contact_atoms_over_3.6_angstrom_from_the_semiconductors": 15, "structure_from_the_learned_potential": {"lattice_angstrom": [[2.518, 5.035, 0.0], [-5.035, 2.518, 0.0], [-1.201, -1.219, 29.624]], "species": ["Ir", "Ir", "Ir", "Ir", "Nb", "Nb", "Nb", "Nb", "C", "C", "C", "C", "C", "C", "C", "C", "C", "C", "C", "C", "C", "C", "C", "C", "C", "C", "C", "C", "C", "C", "C", "C", "C", "C", "C", "C", "C", "C", "C", "C", "C", "C", "C", "C", "C", "C", "C", "C", "C", "C", "C", "C", "C", "C", "C", "C", "C", "C", "C", "C", "C", "C", "C", "C", "C", "C", "C", "C", "C", "C", "C", "C", "C", "C", "C", "C", "C", "C", "C", "C", "C", "C", "C", "C", "C", "C", "C", "C", "C", "C", "C", "C", "C", "C", "Nb", "Nb", "Nb", "Nb", "Ir", "Ir", "Ir", "Ir", "Nb", "Nb", "Nb", "Nb", "Ir", "Ir", "Ir", "Ir", "Nb", "Nb", "Nb", "Nb"], "cartesian_positions_angstrom": [[-1.997, 6.858, -11.15], [-0.546, 3.205, -11.155], [0.646, 5.606, -11.073], [-3.19, 4.457, -11.069], [-2.518, 2.516, -9.538], [-0.012, 1.228, -9.189], [-1.277, 5.052, -9.068], [1.216, 3.757, -8.837], [-1.252, 2.579, -7.934], [-3.785, 2.427, -7.934], [-2.477, 7.524, -7.143], [-0.048, 2.527, -7.143], [-2.52, 2.515, -7.102], [-2.201, 5.03, -7.063], [-0.324, 5.018, -7.066], [0.008, 1.252, -6.263], [-2.487, 3.784, -6.236], [-0.024, 3.773, -6.231], [-0.02, 6.269, -6.239], [-2.503, 6.277, -6.239], [-1.256, 1.233, -5.358], [1.26, 3.776, -5.362], [-3.767, 3.798, -5.361], [-1.261, 3.743, -5.302], [-1.261, 6.324, -5.313], [1.266, 5.024, -4.457], [1.252, 2.521, -4.459], [-1.26, 2.498, -4.439], [-3.769, 2.534, -4.45], [-1.261, 5.035, -4.438], [0.0, 5.036, -3.561], [-2.518, 2.518, -3.561], [-2.518, 5.036, -3.561], [0.0, 0.0, -3.561], [0.0, 2.518, -3.561], [0.0, 6.294, -2.67], [-2.518, 3.777, -2.67], [-2.518, 6.294, -2.67], [0.0, 1.259, -2.67], [0.0, 3.777, -2.67], [1.259, 3.777, -1.78], [-1.259, 1.259, -1.78], [-1.259, 3.777, -1.78], [-1.259, 6.294, -1.78], [-3.777, 3.777, -1.78], [1.259, 5.036, -0.89], [-1.259, 2.518, -0.89], [-1.259, 5.036, -0.89], [-3.777, 2.518, -0.89], [1.259, 2.518, -0.89], [-2.518, 5.036, 0.0], [0.0, 0.0, 0.0], [0.0, 2.518, 0.0], [0.0, 5.036, 0.0], [-2.518, 2.518, 0.0], [-2.518, 6.294, 0.89], [0.0, 1.259, 0.89], [0.0, 3.777, 0.89], [-2.518, 1.259, 0.89], [-2.518, 3.777, 0.89], [-1.259, 3.777, 1.78], [-1.259, 6.294, 1.78], [-3.777, 3.777, 1.78], [1.259, 3.777, 1.78], [-1.259, 1.259, 1.78], [-1.259, 5.036, 2.67], [-3.777, 2.518, 2.67], [1.259, 2.518, 2.67], [1.259, 5.036, 2.67], [-1.259, 2.518, 2.67], [0.0, 2.518, 3.561], [0.0, 5.036, 3.561], [-2.518, 2.518, 3.561], [-2.518, 5.036, 3.561], [0.0, 0.0, 3.561], [-2.519, 3.772, 4.439], [-0.005, 1.261, 4.459], [0.006, 3.78, 4.448], [-2.518, 6.295, 4.457], [0.002, 6.294, 4.464], [-3.784, 3.788, 5.315], [-1.253, 3.764, 5.324], [-1.255, 6.292, 5.355], [-1.265, 1.273, 5.362], [1.264, 3.765, 5.358], [-3.749, 5.018, 6.212], [-1.286, 2.537, 6.222], [-1.26, 5.007, 6.264], [-3.776, 2.542, 6.264], [1.256, 5.031, 6.275], [-2.56, 4.888, 7.074], [-2.468, 2.652, 7.092], [0.035, 0.168, 7.116], [-0.048, 4.883, 7.125], [0.029, 2.468, 8.063], [-1.212, 6.386, 8.567], [1.254, 5.018, 8.768], [-2.443, 3.835, 8.979], [-4.367, 3.22, 10.571], [-1.806, 1.874, 10.581], [-3.149, 5.747, 10.611], [-0.588, 4.414, 10.634], [0.042, 2.546, 12.626], [-2.475, 3.811, 12.59], [1.299, 5.072, 12.635], [-1.218, 6.34, 12.512], [-0.597, 4.469, 14.547], [-3.079, 5.707, 14.557], [-1.873, 1.92, 14.558], [-4.355, 3.159, 14.549], [0.042, 2.554, 16.424], [-2.475, 3.813, 16.51], [1.3, 5.071, 16.528], [-1.217, 6.33, 16.6]]}, "structure_relaxed_in_r2scan": {"lattice_angstrom": [[2.518, 5.035, 0.0], [-5.035, 2.518, 0.0], [-1.142, -1.234, 29.482]], "species": ["Ir", "Ir", "Ir", "Ir", "Nb", "Nb", "Nb", "Nb", "C", "C", "C", "C", "C", "C", "C", "C", "C", "C", "C", "C", "C", "C", "C", "C", "C", "C", "C", "C", "C", "C", "C", "C", "C", "C", "C", "C", "C", "C", "C", "C", "C", "C", "C", "C", "C", "C", "C", "C", "C", "C", "C", "C", "C", "C", "C", "C", "C", "C", "C", "C", "C", "C", "C", "C", "C", "C", "C", "C", "C", "C", "C", "C", "C", "C", "C", "C", "C", "C", "C", "C", "C", "C", "C", "C", "C", "C", "C", "C", "C", "C", "C", "C", "C", "C", "Nb", "Nb", "Nb", "Nb", "Ir", "Ir", "Ir", "Ir", "Nb", "Nb", "Nb", "Nb", "Ir", "Ir", "Ir", "Ir", "Nb", "Nb", "Nb", "Nb"], "cartesian_positions_angstrom": [[-1.983, 6.855, -11.099], [-0.546, 3.21, -11.106], [0.641, 5.603, -11.0], [-3.169, 4.463, -11.003], [-2.519, 2.517, -9.552], [-0.002, 1.256, -9.176], [-1.26, 5.035, -8.94], [1.254, 3.776, -8.937], [-1.222, 2.688, -7.952], [-3.816, 2.35, -7.95], [-2.498, 7.52, -7.118], [-0.027, 2.552, -7.113], [-2.52, 2.519, -7.118], [-2.44, 5.047, -7.1], [-0.076, 5.027, -7.1], [0.003, 1.256, -6.259], [-2.545, 3.796, -6.256], [0.02, 3.794, -6.231], [0.024, 6.279, -6.253], [-2.538, 6.281, -6.235], [-1.248, 1.257, -5.346], [1.26, 3.787, -5.324], [-3.786, 3.781, -5.343], [-1.271, 3.78, -5.34], [-1.252, 6.285, -5.337], [1.263, 5.043, -4.448], [1.256, 2.522, -4.455], [-1.259, 2.52, -4.457], [-3.778, 2.514, -4.458], [-1.258, 5.031, -4.454], [0.0, 5.036, -3.561], [-2.518, 2.518, -3.561], [-2.518, 5.036, -3.561], [0.0, 0.0, -3.561], [0.0, 2.518, -3.561], [0.0, 6.294, -2.67], [-2.518, 3.777, -2.67], [-2.518, 6.294, -2.67], [0.0, 1.259, -2.67], [0.0, 3.777, -2.67], [1.259, 3.777, -1.78], [-1.259, 1.259, -1.78], [-1.259, 3.777, -1.78], [-1.259, 6.294, -1.78], [-3.777, 3.777, -1.78], [1.259, 5.036, -0.89], [-1.259, 2.518, -0.89], [-1.259, 5.036, -0.89], [-3.777, 2.518, -0.89], [1.259, 2.518, -0.89], [-2.518, 5.036, 0.0], [0.0, 0.0, 0.0], [0.0, 2.518, 0.0], [0.0, 5.036, 0.0], [-2.518, 2.518, 0.0], [-2.518, 6.294, 0.89], [0.0, 1.259, 0.89], [0.0, 3.777, 0.89], [-2.518, 1.259, 0.89], [-2.518, 3.777, 0.89], [-1.259, 3.777, 1.78], [-1.259, 6.294, 1.78], [-3.777, 3.777, 1.78], [1.259, 3.777, 1.78], [-1.259, 1.259, 1.78], [-1.259, 5.036, 2.67], [-3.777, 2.518, 2.67], [1.259, 2.518, 2.67], [1.259, 5.036, 2.67], [-1.259, 2.518, 2.67], [0.0, 2.518, 3.561], [0.0, 5.036, 3.561], [-2.518, 2.518, 3.561], [-2.518, 5.036, 3.561], [0.0, 0.0, 3.561], [-2.516, 3.771, 4.444], [-0.002, 1.261, 4.454], [-0.004, 3.775, 4.459], [-2.514, 6.295, 4.456], [0.003, 6.296, 4.459], [-3.778, 3.799, 5.317], [-1.252, 3.758, 5.346], [-1.257, 6.29, 5.343], [-1.26, 1.269, 5.364], [1.262, 3.77, 5.346], [-3.736, 5.031, 6.199], [-1.304, 2.523, 6.254], [-1.25, 5.012, 6.257], [-3.796, 2.529, 6.237], [1.259, 5.037, 6.264], [-2.563, 4.917, 7.075], [-2.516, 2.645, 7.047], [0.02, 0.142, 7.102], [-0.021, 4.945, 7.13], [0.27, 2.453, 8.148], [-1.271, 6.373, 8.516], [1.265, 5.13, 8.826], [-2.293, 3.748, 8.89], [-4.261, 3.192, 10.511], [-1.729, 1.888, 10.528], [-3.069, 5.722, 10.433], [-0.503, 4.418, 10.591], [0.133, 2.539, 12.562], [-2.406, 3.793, 12.6], [1.386, 5.063, 12.551], [-1.156, 6.314, 12.495], [-0.508, 4.437, 14.493], [-3.036, 5.695, 14.46], [-1.772, 1.904, 14.458], [-4.298, 3.155, 14.505], [0.116, 2.544, 16.366], [-2.404, 3.795, 16.39], [1.374, 5.058, 16.441], [-1.148, 6.312, 16.457]]}}], "notes_on_the_results": {"notes": ["the search could add or remove atoms at the chemical potentials given, as if from a reservoir, and the interface energy includes what that gained; had the two crystals been their only source, with pure elements left over, the same cells would give 4.36 J/m², or less if those elements reacted in turn"]}, "run_times": ["structure search with the learned potential PET-MAD, 2 runs (114 to 136 atoms): 1,107 to 1,242 s each on 16 vCPUs (AMD EPYC).", "r²SCAN relaxation in our DFT code, 2 runs (114 to 136 atoms): 101 to 129 s each on 16 vCPUs (AMD EPYC).", "r²SCAN single point in our DFT code (136 atoms): 281 s on 16 vCPUs (AMD EPYC).", "r²SCAN single point in our DFT code (114 atoms): 73 s on 16 vCPUs (AMD EPYC)."]}